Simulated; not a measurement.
{"formula": "ScAu4ZnAl2", "space_group": "R-3m", "property": "electric field gradients and quadrupole couplings", "method": {"name": "r²SCAN", "program": "dft", "known_error": "These runs use's own PAW data, which differ from the ground state's."}, "notes": ["The gradients are for atoms at rest. Vzz is the tensor's principal value of largest size. A coupling is the size of eQVzz/h, for the isotope's tabulated quadrupole moment Q (Stone, IAEA, INDC(NDS)-0833, 2021). A site's number counts its element's sites in the structure's order.", "Spin–orbit coupling is left out, which can move the gradients at and beside Au. In our tests it moved some heavy elements' by next to nothing, and Bi's in Bi₂Se₃ by over half."], "caution": "Some of these results are doubtful; see the notes after them.", "structure": {"cell": {"a": 4.42, "c": 24.117}, "sites": [["Sc", "3a", 0, 0, 0], ["Au", "6c", 0, 0, 0.1291], ["Au", "6c", 0, 0, 0.3889], ["Zn", "3b", 0, 0, 0.5], ["Al", "6c", 0, 0, 0.2493]], "relaxed_in": "r²SCAN", "starting_structure": "a calculated one from the Alexandria database"}, "values": {"sites": {"Sc": {"Vzz_1e21_V_per_m2": -0.22, "asymmetry": 0.0, "isotope": "45Sc", "quadrupole_coupling_size_MHz": 1.17, "highest_NQR_line_MHz": 0.251}, "Au1": {"Vzz_1e21_V_per_m2": -2.35, "asymmetry": 0.0, "Vzz_axis": "along c (towards a neighbouring Al)", "isotope": "197Au", "quadrupole_coupling_size_MHz": 31.1, "highest_NQR_line_MHz": 15.5}, "Au2": {"Vzz_1e21_V_per_m2": 11.9, "asymmetry": 0.0, "Vzz_axis": "along c (towards a neighbouring Zn)", "isotope": "197Au", "quadrupole_coupling_size_MHz": 158, "highest_NQR_line_MHz": 78.9}, "Zn": {"Vzz_1e21_V_per_m2": 1.3, "asymmetry": 0.0, "isotope": "67Zn", "quadrupole_coupling_size_MHz": 3.82, "highest_NQR_line_MHz": 1.15}, "Al": {"Vzz_1e21_V_per_m2": 1.93, "asymmetry": 0.0, "isotope": "27Al", "quadrupole_coupling_size_MHz": 6.84, "highest_NQR_line_MHz": 2.05}}}, "ground_state": {"method": "r²SCAN", "program": "dft", "energy_above_hull_meV_per_atom": 86, "magnetic_order": "none"}, "notes_on_the_results": {"notes": ["At Au1, a coarser mesh of k-points changes the gradient by 6%.", "By Löwdin's projections in the DFT code, Au1's d orbitals hold 9.68 electrons, and dxy + dx²−y² − (dxz + dyz)/2 − dz² is 0.00, with z along the axis of Vzz; Au2's d orbitals hold 9.62 electrons, and dxy + dx²−y² − (dxz + dyz)/2 − dz² is −0.06, with z along the axis of Vzz. These counts move charge from anions to cations, so they compare only between sites with like neighbours, and to about 0.03 electron. A positive imbalance makes Vzz more positive, but uneven p orbitals, which aren't counted, often outweigh it.", "The gradient at Au1 and Au2 is less sure than the known error says. Those of linear gold(I) were 11 to 38% too small, and those of square-planar gold(III) up to 1.9 mm/s off, most of all where the measured one is near zero.", "At Sc, Zn and Al, a coarser mesh of k-points may change the gradient by up to a quarter, or by 0.04 × 10²¹ V/m² where it is small."]}, "run_times": {"this_property": ["r²SCAN single point with electric field gradients (8 atoms, 3,200 k-points): 1.9 min on 4 vCPUs (Intel Xeon).", "r²SCAN single point with electric field gradients on a coarser k-mesh as a check (8 atoms, 1,728 k-points): 36 s on 4 vCPUs (Intel Xeon).", "r²SCAN single point (8 atoms, 864 k-points): 24 s on 4 vCPUs (AMD EPYC).", "Together these used 12 vCPU-minutes."]}}